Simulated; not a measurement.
{"formula": "Cs2CdGe3Se8", "space_group": "P2_12_12_1", "property": "relaxed structure and ground state", "method": {"name": "B3LYP", "program": "dft", "in_general": "The crystal is relaxed with density functional theory in a plane-wave PAW code, using B3LYP, a hybrid functional that was fitted to molecules, with a fifth of exact exchange, with spin. DFT starts from a learned potential's guess (PET-MAD or PET-OMat) where that lies near the starting structure, and from the starting structure too where the guess goes far. A few collinear magnetic orders are tried wherever a moment survives, and the relaxation keeps the starting symmetry unless such an order lowers it. All this is at 0 K, for perfectly ordered crystals, without zero-point energy, spin–orbit coupling, a Hubbard U or long-range dispersion forces. Here r²SCAN relaxes each crystal first and searches its magnetic orders. B3LYP then relaxes it again on a coarser k-mesh, and its energy is corrected to the usual mesh by the change that r²SCAN shows between the two. In HSE06, where we tested it, that leaves an error of about 2 meV per atom in an insulator, and up to 20 in a metal. Where both functionals give a crystal no moments and a gap of over 0.15 eV, and r²SCAN shows that the coarser mesh displaces its structure, that is corrected in the same way."}, "values": {"volume_Å3_per_atom": 38.35, "density_g_per_cm3": 3.8, "formation_energy_eV_per_atom": -0.749, "band_gap_eV": 2.84, "least_direct_gap_eV": 2.84, "magnetic_order": "none"}, "structure": {"cell": {"a": 8.03, "b": 14.482, "c": 18.465}, "sites": [["Cs", "4a", 0.2146, 0.2182, 0.3431], ["Cs", "4a", 0.2461, 0.1272, 0.939], ["Cd", "4a", 0.0217, -0.0105, 0.6454], ["Ge", "4a", 0.029, 0.5368, 0.35], ["Ge", "4a", 0.2257, 0.5417, 0.6827], ["Ge", "4a", 0.2416, 0.5448, 0.0225], ["Se", "4a", -0.0103, 0.9388, 0.2581], ["Se", "4a", 0.015, 0.4257, 0.4503], ["Se", "4a", 0.0022, 0.1069, 0.7589], ["Se", "4a", 0.0107, 0.0969, 0.5243], ["Se", "4a", 0.1984, 0.3846, 0.6381], ["Se", "4a", 0.2147, 0.1269, 0.1462], ["Se", "4a", 0.2376, 0.3862, 0.0652], ["Se", "4a", 0.2353, 0.369, 0.8507]], "relaxed_in": "B3LYP", "starting_structure": "a measured one from the Crystallography Open Database", "before_relaxation": {"space_group": "P2_12_12_1", "cell": {"a": 7.705, "b": 12.682, "c": 17.821}, "sites": [["Cs", "4a", 0.2319, 0.1877, 0.3469], ["Cs", "4a", 0.2455, 0.1227, 0.9483], ["Cd", "4a", 0.0206, 0.0009, 0.6529], ["Ge", "4a", 0.0205, 0.527, 0.3455], ["Ge", "4a", 0.2355, 0.5508, 0.6759], ["Ge", "4a", 0.2397, 0.5618, 0.0166], ["Se", "4a", 0.002, 0.9136, 0.2626], ["Se", "4a", 0.0029, 0.4026, 0.4477], ["Se", "4a", 0.0079, 0.1244, 0.7716], ["Se", "4a", 0.0149, 0.1254, 0.5337], ["Se", "4a", 0.2187, 0.3691, 0.6398], ["Se", "4a", 0.2219, 0.1349, 0.1502], ["Se", "4a", 0.2316, 0.3803, 0.0514], ["Se", "4a", 0.2381, 0.3667, 0.8421]]}}, "measured": ["The calculation began from the structure of COD 4001810 (Morris et al., Chemistry of Materials, 2013, doi:10.1021/cm401817r)."], "notes_on_the_results": {"notes": ["Relaxed Cs₂CdGe₃Se₈: space group P2_12_12_1, 56 atoms in the primitive cell, 38.35 Å³ per atom, 3.80 g/cm³", "Neighbours: Cs1 has 8 Se at 3.87 to 4.42 Å [1 more Se at 4.70 Å]. Cs2 has 9 Se at 3.83 to 4.42 Å [1 more Se at 5.21 Å]. Cd has 4 Se (2 at 2.70, 1 at 2.71 and 1 at 2.73 Å) [CdSe₄ tetrahedron, angles 101 to 116°]. Ge1, Ge2 and Ge3 have 4 Se at 2.32 to 2.45 Å [GeSe₄ tetrahedron, angles 96 to 118°]. Se1, Se2 and Se5 have 2 Ge at 2.40 to 2.45 Å (83 to 105° apart) and 2 Cs at 3.94 to 4.42 Å. Se3 and Se6 have 1 Ge at 2.32 to 2.35 Å, 1 Cd at 2.70 to 2.71 Å (Ge–Se–Cd 99 to 108°) and 2 Cs at 3.83 to 3.91 Å. Se4 has 1 Ge at 2.33 Å, 1 Cd at 2.73 Å (Ge–Se–Cd 98°) and 3 Cs (1 at 4.10, 1 at 4.12 and 1 at 4.34 Å). Se7 has 2 Ge at 2.43 Å (83° apart) and 3 Cs (1 at 3.95, 1 at 4.09 and 1 at 4.42 Å). Se8 has 1 Ge at 2.33 Å, 1 Cd at 2.70 Å (Ge–Se–Cd 104°) and 1 Cs at 3.86 Å. The shortest Ge–Ge distance is 3.22 Å and Cd–Ge 3.82 Å.", "Formation energy: −0.749 eV per atom, from bcc Cs (space group Im-3m), hcp Cd (space group P6_3/mmc), Ge (space group Fd-3m) and trigonal Se (space group P3_121).", "Magnetism: no moments.", "r²SCAN had relaxed the crystal to 33.02 Å³ per atom.", "Band gap (B3LYP): 2.84 eV, direct, at Γ. On this structure r²SCAN's gap is 1.97 eV, and direct."]}, "run_times": {"this_calculation": ["The learned potential PET-MAD, first guess at the structure, which DFT may not use (56 atoms): 22 s on 4 vCPUs (AMD EPYC).", "r²SCAN single point, 3 runs (56 atoms): from 84 s (45 k-points) to 1.9 min (24 k-points) on 16 vCPUs, summing to 4.8 min.", "r²SCAN single point (56 atoms, 2 k-points): 66 s on 4 vCPUs (Intel Xeon).", "r²SCAN relaxation (56 atoms, 6 k-points, 6 steps): 54 s on 16 vCPUs (Intel Xeon).", "B3LYP relaxation, 2 runs (56 atoms, 2 k-points): 2.6 min (5 steps) and 3.2 min (7 steps) on 32 vCPUs.", "r²SCAN single point with band energies, 2 runs (56 atoms, 6 k-points): 61 s (bands at 7 k-points) and 5.9 min (bands at 68 k-points) on 16 vCPUs (AMD EPYC).", "B3LYP single point (56 atoms, 2 k-points): 44 s on 32 vCPUs (AMD EPYC).", "Together these used 7.0 vCPU-hours."]}}